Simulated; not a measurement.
{"formula": "KLiCuBr3", "space_group": "C2/m", "property": "relaxed structure and formation energy", "method": {"name": "r²SCAN+rVV10", "program": "dft"}, "notes": ["A learned potential took the relaxation's first steps, and DFT finished it. No distortion of lower symmetry was looked for, except any that an order of spins or orbitals brings, so the crystal may be unstable against one.", "The hull is built from a list of measured and predicted phases of these elements, in the same method. Most of those were relaxed by a learned potential and then loosely by DFT, which in a few left the potential's cell as it was.", "In our tests the cohesive energies of 22 transition metals missed by 0.4 eV per atom on average, and a compound carries its elements' errors in proportion.", "A label such as Br1 counts that element's sites, in the structure's order.", "The formation energy is relative to bcc K, bcc Li, fcc Cu and solid Br₂.", "Our list of phases has no other structure of this formula, so none was compared.", "r²SCAN binds monovalent Cu in halides too weakly against divalent Cu and the metal, by 0.3 to 0.5 eV for each Cu atom in our tests against measurement. So it makes the real CuCl, CuBr and CuI unstable, and halides with less Cu too stable.", "r²SCAN+rVV10 puts Cu's and Ag's filled d levels too high, so such a compound's gap is typically 1 to 2 eV too narrow, and can close."], "structure": {"cell": {"a": 10.835, "b": 8.286, "c": 8.05, "beta": 109}, "sites": [["K", "4i", 0.1853, 0, 0.6289], ["Li", "4i", 0.4256, 0, 0.2313], ["Cu", "4g", 0, 0.154, 0], ["Br", "4i", 0.2079, 0, 0.0277], ["Br", "8j", 0.0579, 0.258, 0.298]], "relaxed_in": "r²SCAN+rVV10", "before_relaxation": {"source": "a calculated one from the Alexandria database", "space_group": "C2/m", "cell": {"a": 11.497, "b": 8.602, "c": 8.105, "beta": 112.09}, "sites": [["K", "4i", 0.194, 0, 0.6319], ["Li", "4i", 0.4233, 0, 0.2224], ["Cu", "4g", 0, 0.1545, 0], ["Br", "4i", 0.1992, 0, 0.0356], ["Br", "8j", 0.056, 0.2661, 0.2975]]}}, "values": {"formation_energy_eV_per_atom": -1.261, "energy_above_hull_meV_per_atom": 96, "cohesive_energy_eV_per_atom": 3.11, "band_gap_eV": 2.21, "gap_is_direct": false, "least_direct_gap_eV": 2.26, "density_g_per_cm3": 3.4, "volume_Å3_per_atom": 28.47, "magnetic_order": "none", "dimensions_of_bonding": 3, "is_polar": false, "nearest_neighbours_Å": {"Li–Br": 2.39, "Cu–Br": 2.43, "K–Br": 3.14}, "neighbours": {"K": "7 Br at 3.14 to 3.59 Å", "Li": "3 Br (1 at 2.39 and 2 at 2.42 Å) [LiBr₃ trigonal plane]", "Cu": "4 Br (2 at 2.43 and 2 at 2.53 Å) and 1 Cu at 2.55 Å [CuBr₄, with angles of 99, 102, 120 and 138°]", "Br1": "1 Li at 2.39 Å, 2 Cu at 2.53 Å and 1 K at 3.14 Å", "Br2": "1 Li at 2.42 Å, 1 Cu at 2.43 Å and 3 K (1 at 3.32, 1 at 3.34 and 1 at 3.59 Å)"}, "shortest_distances_of_other_pairs_Å": {"Li–Cu": 3.65, "K–K": 3.87, "K–Li": 3.99}, "lowest_mixture_of_other_formulas": [{"formula": "KBr", "space_group": "Fm-3m", "share_of_atoms": 0.333, "formation_energy_eV_per_atom": -1.979, "structure_is_from": "the Materials Project"}, {"formula": "LiBr", "space_group": "Fm-3m", "share_of_atoms": 0.333, "formation_energy_eV_per_atom": -1.736, "structure_is_from": "the Materials Project"}, {"formula": "Cu3Br4", "space_group": "P-43m", "share_of_atoms": 0.292, "formation_energy_eV_per_atom": -0.405, "structure_is_from": "OQMD"}, {"formula": "Cu", "share_of_atoms": 0.042}], "energy_above_that_mixture_meV_per_atom": 96}, "notes_on_the_results": {"notes": ["Through its 3 Br, Li shares corners with 4 Cu. Through its 4 Br, Cu shares an edge with 1 Cu, and corners with 4 Li. That count leaves out K.", "No moments survive from a start with parallel spins.", "The band gap is indirect, from a point near k = (0.98, 0.24, −0.48) to Γ. The least direct gap lies at Γ. Here k is in the reciprocal axes of the conventional cell."], "on_the_method": {"known_error": "On compounds with a large volume per atom in our tests, it missed measured formation enthalpies by 0.06 eV per atom and volumes by 1.7% on average. Its competing phases and elements may have used any of our builds. Put on one zero, their energies agreed within 0.13 meV per atom in nine of ten, but about one magnetic run in fifty ended in another state."}}, "run_times": {"relaxation_and_ground_state": ["The learned potential PET-MAD, first guess at the structure, which DFT may not use (12 atoms): 19 s on 4 vCPUs (AMD EPYC).", "r²SCAN+rVV10 single point (12 atoms, 30 k-points, spin-polarised): 21 s on 4 vCPUs (Intel Xeon).", "r²SCAN+rVV10 single point (12 atoms, 147 k-points): 7 s on 16 vCPUs (Intel Xeon).", "r²SCAN+rVV10 relaxation (12 atoms, 30 k-points, 8 steps): 8 s on 16 vCPUs (Intel Xeon).", "r²SCAN+rVV10 single point with band energies, 2 runs (12 atoms, 30 k-points): 8 s (bands at 36 k-points) and 16 s (bands at 76 k-points) on 16 vCPUs (Intel Xeon).", "r²SCAN+rVV10 single point with band energies (12 atoms, 30 k-points, bands at 15 k-points): 13 s on 4 vCPUs (Intel Xeon).", "Together these used 14 vCPU-minutes."]}}